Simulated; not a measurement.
{"formula": "Ca2SiO4", "space_group": "P2_1/c", "property": "surface energy and band edges", "of": {"face": "(0 1 0)", "termination": "half a plane of Ca2O2, with CaO2 at 1.15 Å, Si at 1.51 Å, 2 O at 1.72 Å, Si at 1.94 Å, CaO2 at 2.30 Å and Ca2O2 at 3.41 Å beneath it as cut"}, "method": {"name": "r²SCAN on a slab, with HSE06 for the band edges that are marked so", "program": "dft", "known_error": "In our tests on ten faces, ionisation energies were on average 0.4 eV off in HSE06 and 0.8 in r²SCAN, and up to 1.1 and 1.7 too low (MgO), and seven faces' affinities 0.3 and 0.4 eV off on average, and up to 0.9 and 1.2; the surface energy is untested."}, "notes": ["The band edges are the crystal's own, and leave out the face's states in the gap.", "The cut leaves half of one plane on each side, and a face that ends in a whole plane can have very different values.", "The cut breaks 27.5 Ca–O (2.23 to 2.64 Å) bonds per nm², for the two new faces together.", "The slab is bare and stoichiometric. A learned potential (PET-OMat) chose its cut and starting positions, from which r²SCAN relaxed it, with its middle held. A reconstruction may have been missed.", "The remaining notes are on the crystal's structure and ground state.", "A real form can lie above another if it is made at high pressure or temperature. DFT can also misrank two forms, as r²SCAN puts rutile above anatase, and hcp Co above bcc.", "The gap in r²SCAN is typically 20 to 30% too narrow, by our tests."], "caution": "Some of these results are doubtful; see the notes after them.", "structure": {"cell": {"a": 5.505, "b": 6.738, "c": 10.387, "beta": 117.03}, "sites": [["Ca", "4e", 0.017, 0.0023, 0.2985], ["Ca", "4e", 0.2952, 0.6562, 0.5688], ["Si", "4e", 0.3494, 0.2184, 0.5817], ["O", "4e", 0.1499, 0.1679, 0.1375], ["O", "4e", 0.2752, 0.1704, 0.9271], ["O", "4e", 0.2755, 0.5138, 0.0583], ["O", "4e", 0.3287, 0.7501, 0.3066]], "relaxed_in": "r²SCAN", "starting_structure": "a measured one from the Crystallography Open Database", "slab": {"atoms": 84, "thickness_A": 20.2, "surface_cell": {"a": 5.5, "b": 9.29, "gamma": 94.8}}}, "values": {"surface_energy_J_per_m2": 1.01, "ionisation_energy_eV": 5.03, "electron_affinity_eV": -0.61, "ionisation_energy_hse06_eV": 5.78, "electron_affinity_hse06_eV": -0.86, "gap_at_face_eV": 4.13, "empty_surface_states_below_conduction_bottom_eV": 1.51, "tensile_surface_stress_averaged_over_directions_N_per_m": 0.6, "outer_atoms_move_out_from_slab_middle_A": {"Ca": -0.22, "O": -0.11}}, "ground_state": {"method": "r²SCAN", "program": "dft", "energy_above_hull_meV_per_atom": 14, "magnetic_order": "none"}, "notes_on_the_results": {"notes": ["The lowest of the face's empty states lies only 0.90 eV under the vacuum level, and so may reach well outside the face.", "The remaining notes are on the crystal's structure and ground state.", "The crystal lies 14 meV per atom above another structure of this formula, a measured one (COD 9014595) in space group Pnma."]}, "run_times": {"this_property": ["The learned potential PET-OMat, first guess at the structure, which DFT may not use (28 atoms): 11 s on 4 vCPUs (AMD EPYC).", "The learned potential PET-OMat, screening and relaxations of candidate slabs, 3 runs (at most 128 atoms): from 2.6 min (1 face) to 13 min (14 faces) on 16 vCPUs (AMD EPYC), summing to 19 min.", "r²SCAN relaxation in a fixed cell, 6 runs (cell with vacuum): from 21 s (56 atoms, 9 k-points, 5 steps) to 47 s (84 atoms, 9 k-points, 6 steps) on 16 vCPUs, summing to 3.1 min.", "r²SCAN single point, 8 runs (cell with vacuum): from 11 s (56 atoms, 6 k-points) to 38 s (84 atoms, 9 k-points) on 16 vCPUs, summing to 3.2 min.", "r²SCAN single point, 4 runs: from 14 s (28 atoms, 45 k-points) to 38 s (56 atoms, 6 k-points, cell with vacuum) on 4 vCPUs (AMD EPYC), summing to 85 s.", "r²SCAN single point with band energies, 3 runs (84 atoms, cell with vacuum): from 63 s (9 k-points, bands at 17 k-points) to 1.8 min (12 k-points, bands at 22 k-points) on 16 vCPUs (AMD EPYC), summing to 4.2 min.", "r²SCAN single point with band energies, 2 runs (28 atoms, bands at 1 k-point): 10 s (18 k-points) and 12 s (24 k-points) on 4 vCPUs (AMD EPYC).", "HSE06 single point (28 atoms, 18 k-points): 14 s on 16 vCPUs (AMD EPYC).", "HSE06 single point, 3 runs (56 atoms, cell with vacuum): from 7.5 min (6 k-points) to 16 min (4 k-points) on 16 vCPUs (AMD EPYC), summing to 31 min.", "Together these used 16 vCPU-hours.", "These runs were for 3 cuts of its faces together."]}}